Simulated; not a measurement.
{"formula": "Sc2HfGa2", "space_group": "P4/mbm", "property": "relaxed structure and formation energy", "method": {"name": "r²SCAN", "program": "dft", "known_error": "On alloys and other crystals with few anions or none in our tests, it missed measured formation enthalpies by 0.05 eV per atom and volumes by 1.5% on average. Its competing phases and elements may have used any of our builds. Put on one zero, their energies agreed within 0.13 meV per atom in nine of ten, but about one magnetic run in fifty ended in another state."}, "notes": ["DFT took every step of the relaxation. No distortion of lower symmetry was looked for, except any that an order of spins or orbitals brings, so the crystal may be unstable against one.", "The values with spin–orbit coupling rest on a further run, with no atom moved and the spins started along c. All the others leave it out.", "The hull is built from a list of measured and predicted phases of these elements, in the same method. Most of those were relaxed by a learned potential and then loosely by DFT, which in a few left the potential's cell as it was.", "In our tests the cohesive energies of 22 transition metals missed by 0.4 eV per atom on average, and a compound carries its elements' errors in proportion.", "The states at the Fermi level are averaged over about 0.1 eV.", "The formation energy is relative to hcp Sc (ferromagnetic in r²SCAN, unlike the real metal; the moments lower that metal by about 40 meV per Sc atom), hcp Hf and α-Ga.", "Our list of phases has no other structure of this formula, so none was compared.", "r²SCAN can give a metal moments that are too large, or that the real one lacks, and can choose the wrong order."], "caution": "Some of these results are doubtful; see the notes after them.", "structure": {"cell": {"a": 7.473, "c": 3.56}, "sites": [["Sc", "4g", 0.1765, 0.6765, 0], ["Hf", "2b", 0, 0, 0.5], ["Ga", "4h", 0.3764, 0.8764, 0.5]], "relaxed_in": "r²SCAN", "before_relaxation": {"source": "a calculated one from the Alexandria database", "space_group": "P4/mbm", "cell": {"a": 7.609, "c": 3.447}, "sites": [["Sc", "4g", 0.1763, 0.6763, 0], ["Hf", "2b", 0, 0, 0.5], ["Ga", "4h", 0.3759, 0.8759, 0.5]]}}, "values": {"formation_energy_eV_per_atom": -0.506, "energy_above_hull_meV_per_atom": 100, "cohesive_energy_eV_per_atom": 4.53, "band_gap_eV": 0.0, "states_at_fermi_level_per_eV_per_atom": 0.85, "unenhanced_sommerfeld_coefficient_mJ_per_K2_per_mol_of_atoms": 2.0, "density_g_per_cm3": 6.81, "volume_Å3_per_atom": 19.88, "magnetic_order": "ferromagnetic", "kind_of_order_is_decided_in_this_method": true, "net_moment_μB_per_formula_unit": 1.45, "formation_energy_with_spin_orbit_eV_per_atom": -0.507, "band_gap_with_spin_orbit_eV": 0.0, "states_at_fermi_level_with_spin_orbit_per_eV_per_atom": 0.85, "dimensions_of_bonding": 3, "is_polar": false, "nearest_neighbours_Å": {"Ga–Ga": 2.61, "Sc–Ga": 2.76, "Hf–Ga": 2.96}, "neighbours": {"Sc": "6 Ga (2 at 2.76 and 4 at 2.89 Å), 4 Hf at 3.28 Å and 2 Sc at 3.56 Å", "Hf": "4 Ga at 2.96 Å, 8 Sc at 3.28 Å and 2 Hf at 3.56 Å", "Ga": "1 Ga at 2.61 Å, 6 Sc (2 at 2.76 and 4 at 2.89 Å) and 2 Hf at 2.96 Å"}, "lowest_mixture_of_other_formulas": [{"formula": "Sc3Ga2", "space_group": "I4/mcm", "share_of_atoms": 0.667, "formation_energy_eV_per_atom": -0.643, "structure_is_from": "the Materials Project"}, {"formula": "Hf5Ga3", "space_group": "P6_3/mcm", "share_of_atoms": 0.267, "formation_energy_eV_per_atom": -0.513, "structure_is_from": "the Materials Project"}, {"formula": "HfGa", "space_group": "I4_1/amd", "share_of_atoms": 0.067, "formation_energy_eV_per_atom": -0.604, "structure_is_by_analogy": true}], "energy_above_that_mixture_meV_per_atom": 100}, "notes_on_the_results": {"notes": ["Started from a learned potential's guess instead, DFT relaxes the crystal into another form, which isn't clearly lower.", "The HfGa in the mixture lies 29 meV per atom below a measured form, which is in space group Pbcm (COD 1522450)."]}, "run_times": {"relaxation_and_ground_state": ["The learned potential PET-MAD, first guess at the structure, which DFT may not use (10 atoms): 20 s on 4 vCPUs (AMD EPYC).", "r²SCAN single point, 11 runs (10 atoms): from 14 s (160 k-points, light settings) to 72 s (160 k-points, spin-polarised, light settings) on 4 vCPUs (Intel Xeon), summing to 6.2 min.", "r²SCAN single point, 17 runs (spin-polarised): from 15 s (10 atoms, 448 k-points) to 63 s (20 atoms, 96 k-points, light settings) on 16 vCPUs (Intel Xeon), summing to 9.3 min.", "r²SCAN relaxation, 4 runs (10 atoms, spin-polarised): from 14 s (180 k-points, 4 steps) to 53 s (192 k-points, 4 steps) on 16 vCPUs (Intel Xeon), summing to 2.2 min.", "r²SCAN relaxation (10 atoms, 72 k-points, spin-polarised, 8 steps): 82 s on 4 vCPUs (Intel Xeon).", "r²SCAN single point with band energies (10 atoms, 448 k-points, bands at 138 k-points, spin-polarised): 44 s on 16 vCPUs (Intel Xeon).", "r²SCAN single point with density of states (10 atoms, 108 k-points, 864-point k-mesh for the density of states, spin-polarised): 29 s on 16 vCPUs (Intel Xeon).", "r²SCAN+SOC single point with density of states (10 atoms, 108 k-points, 864-point k-mesh for the density of states): 55 s on 16 vCPUs (Intel Xeon).", "Together these used 4.2 vCPU-hours."]}}